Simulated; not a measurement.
{"series": "Zn through sheets with a divacancy", "what_changes": "the sheet", "about": "These values are gathered from the members' own records, and the series may have further members that aren't given here. A pair of members is compared in the methods that have both. The methods disagree on it if two put it in opposite orders, each by more than any stated margin, and it's otherwise too close to tell if one is within that margin. Signs are counted likewise. A percentage is null where the mean size is within the margin. Agreement between methods doesn't show that they're right.", "quantities": [{"quantity": "the barrier for one neutral atom to pass through, from where it lands on the upper face (0 where it falls into the opening; a low one can hide a deep trap, as it leaves out the energy to get away), in eV", "methods_and_checks": ["Plane-wave PAW DFT in our DFT code, on a neutral, free-standing sheet. r²SCAN+rVV10 (in TaS₂ and NbS₂, rev-vdW-DF2) relaxed the minima and paths, which the learned potential PET-MAD-S 1.6 proposed, and the other functionals are single points at its structures. The barriers are unchecked, as we found no measured one for a metal's passage through a known opening. Against related measurements, mostly on supported sheets or bulk crystals, r²SCAN+rVV10 missed two of our marks. Taking a top under the free atom's energy plus 0.3 eV as passable, it gave 4 of 5 reported outcomes (3 of them inferred with DFT's help), but not the only one that was blocked, Au at bilayer silica. For K on graphene it gave a binding 46% (0.46 eV) stronger, and a height just over 7% lower, than those on graphite, against marks of 25% and 7%. It met our marks on 6 bond lengths in graphene's holes (1.2% off on average; 4 are EXAFS fits of N-doped carbon powders) and on adatoms' sites and magnetism (5 of 6 right, but not Co's site). The search can miss a lower path or minimum. A second one, with other random starts and twice the effort, moved 5 of 58 random cases' barriers by over 0.1 eV: one down by 0.4 eV (53%), and four up by 8 to 14%. Another learned potential led DFT to a barrier over 0.1 eV lower in 2 of 27 (by 4 to 5%), and to such a deeper minimum in 1 of 28 (by 7% of its binding). Cells about twice as large moved 10 barriers by 0.05 eV on average (1.5% of their mean, but 45% of the smallest), and their binding energies by up to 7%, though the cases that depend most on the k-mesh weren't among them. In 4 cases VASP, on the same structures, differed by up to 0.02 eV in the barrier (at most 8%) and up to 0.13 eV in the binding energy (29% of that one)."], "members": [{"member": "graphene", "note": "A trap lies on the path, out of which the atom has to climb about 3.3 eV in r²SCAN+rVV10, more than the barrier from above.", "r²SCAN+rVV10": 0.24, "HSE06+rVV10": 0.48, "rev-vdW-DF2": 0.68, "RPBE": 0.91}, {"member": "monolayer h-BN", "note": "From above the atom relaxes as far as it does from below, so no barrier was found on the way in. What holds it back is the depth of its minimum. In r²SCAN+rVV10 the opening holds the atom 5.5 eV more tightly than the perfect sheet does, so getting away costs more than passing.", "r²SCAN+rVV10": 0.0}]}, {"quantity": "the atom's binding energy in the deepest minimum that was found at the opening with the sheet's atoms in their places, from the free atom (positive where it binds), in eV", "methods_and_checks": ["Plane-wave PAW DFT in our DFT code, on a neutral, free-standing sheet. r²SCAN+rVV10 (in TaS₂ and NbS₂, rev-vdW-DF2) relaxed the minima and paths, which the learned potential PET-MAD-S 1.6 proposed, and the other functionals are single points at its structures. The barriers are unchecked, as we found no measured one for a metal's passage through a known opening. Against related measurements, mostly on supported sheets or bulk crystals, r²SCAN+rVV10 missed two of our marks. Taking a top under the free atom's energy plus 0.3 eV as passable, it gave 4 of 5 reported outcomes (3 of them inferred with DFT's help), but not the only one that was blocked, Au at bilayer silica. For K on graphene it gave a binding 46% (0.46 eV) stronger, and a height just over 7% lower, than those on graphite, against marks of 25% and 7%. It met our marks on 6 bond lengths in graphene's holes (1.2% off on average; 4 are EXAFS fits of N-doped carbon powders) and on adatoms' sites and magnetism (5 of 6 right, but not Co's site). The search can miss a lower path or minimum. A second one, with other random starts and twice the effort, moved 5 of 58 random cases' barriers by over 0.1 eV: one down by 0.4 eV (53%), and four up by 8 to 14%. Another learned potential led DFT to a barrier over 0.1 eV lower in 2 of 27 (by 4 to 5%), and to such a deeper minimum in 1 of 28 (by 7% of its binding). Cells about twice as large moved 10 barriers by 0.05 eV on average (1.5% of their mean, but 45% of the smallest), and their binding energies by up to 7%, though the cases that depend most on the k-mesh weren't among them. In 4 cases VASP, on the same structures, differed by up to 0.02 eV in the barrier (at most 8%) and up to 0.13 eV in the binding energy (29% of that one)."], "members": [{"member": "graphene", "r²SCAN+rVV10": 3.3, "HSE06+rVV10": 2.9, "rev-vdW-DF2": 2.22, "RPBE": 1.39}, {"member": "monolayer h-BN", "r²SCAN+rVV10": 5.67, "HSE06+rVV10": 5.58, "rev-vdW-DF2": 4.88, "RPBE": 4.16}], "agreement": {"margin": 0.1, "all methods": {"on_each_member's_sign": {"agree": 2, "disagree": 0}, "on_each_pair's_order": {"agree": 1, "disagree": 0}}, "HSE06+rVV10 against r²SCAN+rVV10": {"on_each_member's_sign": {"agree": 2, "disagree": 0}, "on_each_pair's_order": {"agree": 1, "disagree": 0}, "mean_difference": -0.245, "mean_absolute_difference_as_percent_of_the_mean_size": 5.5, "mean_absolute_difference_in_changes_between_members_as_percent_of_their_mean_size": 13.1}, "rev-vdW-DF2 against r²SCAN+rVV10": {"on_each_member's_sign": {"agree": 2, "disagree": 0}, "on_each_pair's_order": {"agree": 1, "disagree": 0}, "mean_difference": -0.935, "mean_absolute_difference_as_percent_of_the_mean_size": 20.8, "mean_absolute_difference_in_changes_between_members_as_percent_of_their_mean_size": 12.2}, "RPBE against r²SCAN+rVV10": {"on_each_member's_sign": {"agree": 2, "disagree": 0}, "on_each_pair's_order": {"agree": 1, "disagree": 0}, "mean_difference": -1.71, "mean_absolute_difference_as_percent_of_the_mean_size": 38.1, "mean_absolute_difference_in_changes_between_members_as_percent_of_their_mean_size": 16.9}}}]}